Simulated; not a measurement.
{"formula": "ZnSO4", "space_group": "Pnma", "property": "point defect", "of": {"defect": "F on O's site", "site": ["O", "4c", 0.1261, 0.25, 0.7676]}, "method": {"name": "DD-RSH-CAM supercell at one k-point, with the atoms held where r²SCAN left them after a search in PBEsol, and corrected for its size", "program": "VASP 6.6.1, with our DFT code for the band gap and the permittivities, and pydefect 0.10.1 for the correction", "known_error": "Seventeen donors' levels were 0.19 eV from measured ones on average, but the six deeper than 0.1 eV were 0.4 off and the worst 1.7."}, "notes": ["Only the nearest neighbours are listed, so longer bonds may be left out.", "In our tests on nine oxides of Zn, Cd or main-group metals, DD-RSH-CAM's gap was always wider than the measured one, by 0.7 eV on average. So this gap may be too wide, and levels may lie nearer one edge or both than is given.", "The remaining notes are on the crystal's structure and ground state.", "The gap in r²SCAN is typically 20 to 30% too narrow, by our tests."], "caution": "Some of these results are doubtful; see the notes after them.", "structure": {"cell": {"a": 8.615, "b": 6.678, "c": 4.763}, "sites": [["Zn", "4a", 0, 0, 0], ["S", "4c", 0.1785, 0.25, 0.4709], ["O", "4c", 0.1261, 0.25, 0.7676], ["O", "4c", 0.353, 0.25, 0.453], ["O", "8d", 0.125, 0.0663, 0.3331]], "relaxed_in": "r²SCAN", "starting_structure": "a measured one from the Crystallography Open Database"}, "values": {"host_band_gap_eV": 8.89, "stable_charges": [1, -1], "transition_levels": [{"charges": "+1/-1", "above_valence_band_eV": 5.4, "below_conduction_band_eV": 3.49}]}, "ground_state": {"method": "r²SCAN", "program": "our DFT code", "energy_above_hull_meV_per_atom": 0, "magnetic_order": "none"}, "notes_on_the_results": {"notes": ["By its imaginary polar vibration the perfect crystal would distort at 0 K, and these numbers are for the undistorted form.", "Charges from +1 to −1 were calculated, in a supercell of 96 atoms whose images lie 10.9 Å apart. There, at one mean-value k-point, away from Γ, VASP relaxed 13 defect structures with PBEsol, and then, with r²SCAN, the best at each charge that the defect held. A relaxation stops, often at its first step in the second functional, once it is predicted to gain under 4 meV more in the first or 8 meV in the second, and that gain is counted. One that runs out of steps may have up to 50 meV left. The size correction (after Kumagai and Oba) uses a static permittivity taken as 9 to 59 by axis. In our DFT code's perturbation theory with r²SCAN a polar vibration is imaginary, at 43i cm⁻¹, so the crystal has no static permittivity of its own, and that vibration is taken as real and very soft. Of three sites it is on the one that is lowest at a charge of +1, by 0.22 and 0.24 eV in PBEsol. Its other charges were started only there, and on another site its levels may differ.", "VASP then ran DD-RSH-CAM on three of the defect's structures and on the perfect cell, with the atoms held. Those are the states that were stable in r²SCAN or might become so, and the hybrid hasn't tested any other charge. The valence-band top is the perfect cell's highest level, moved by r²SCAN's step from its k-point to the true top, and the gap of 8.9 eV is DD-RSH-CAM's by our DFT code. DD-RSH-CAM's share of exact exchange falls from 100% at short range to 35% at long range, which is the inverse of the crystal's electronic permittivity, and is half way between at 0.3 Å.", "As the Fermi level rises through the gap, the defect's charge goes from +1 to −1. (+1/−1) lies 5.40 eV above the valence-band top and 3.49 eV below the conduction-band bottom. It takes more than one electron at once (negative U), and there the charge 0 lies 0.82 eV higher.", "Counting from the valence-band top, the study from r²SCAN's energies, in HSE06's gap of 6.2 eV, has (+1/−1) at 3.36 eV. That puts (+1/−1) 2.87 eV below HSE06's conduction-band bottom.", "At a charge of +1, it has 1 S at 1.58 Å, where O had 1 S at 1.48 Å. At a charge of −1, it has 2 Zn at 1.93 Å, where O had 1 S at 1.48 Å (of which 1 S is now 3.08 Å away), and lies 0.3 Å off the site, and one S atom has moved 1.3 Å away from the defect's site.", "At a charge of +1, DD-RSH-CAM leaves a force of 2.1 eV/Å, net of any in the perfect cell, on an atom, so that state might gain up to some tenths of an eV by relaxing.", "Another form of this crystal is 2 meV per atom lower, so this one may be unstable to a distortion that this supercell can't hold."]}, "run_times": {"this_property": ["Our DFT code, r²SCAN DFPT permittivity and Born charges with their ground state (24 atoms, 36 k-points, further k-points of its own for the field's response): 17 s on 16 vCPUs (AMD EPYC).", "Our DFT code, RPA@r²SCAN dielectric matrix at one q-point with its ground state (24 atoms, 2 k-points, 1,143 empty bands, 150 eV screening cutoff): 81 s on 16 vCPUs (Intel Xeon).", "Our DFT code, DD-RSH-CAM single point (24 atoms, 24 k-points): 2.1 min on 16 vCPUs (Intel Xeon).", "Our DFT code, r²SCAN single point (24 atoms, 36 k-points): 9 s on 4 vCPUs (Intel Xeon 6975P-C).", "Our DFT code, HSE06 single point (24 atoms, 24 k-points): 26 s on 16 vCPUs (AMD EPYC).", "Our DFT code, r²SCAN single point with band energies (24 atoms, 90 k-points, bands at 4 k-points): 14 s on 4 vCPUs (Intel Xeon).", "Our DFT code, r²SCAN DFPT Γ-point phonons, permittivity and Born charges with their ground state (24 atoms, 36 k-points, further k-points of its own for the field's response): 46 s on 16 vCPUs (AMD EPYC).", "pydefect, finite-size charge corrections, 14 runs: 2 to 3 s each on 4 vCPUs, summing to 37 s.", "Its runs, timed or not, include those on the perfect crystal, and the semilocal search for the defect's structures."]}}